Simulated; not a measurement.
{"material": "amorphous Be₀.₅Si₀.₅O₁.₀₉N₀.₂₇ on monolayer MoS₂", "family": "amorphous insulators on monolayer channels", "design": {"channel": "MoS2", "host": "Be", "guest": "Si", "share": 0.5, "nitrogen": 0.2}, "what": "one periodic stack of amorphous Be₀.₅Si₀.₅O₁.₀₉N₀.₂₇ and monolayer MoS₂, with two interfaces", "formula": "Be31Mo12H8N18O70S24Si31", "method": "A stack is periodic, with one perfect trigonal prismatic sheet of 12 formula units between the two faces of a film of the insulator. The film was melted and quenched alone by the learned potential PET-MAD, with every mass set to 25 u, and four hydrogens on each face, which extra anions balance (two H₂O in an oxide). Restraints kept it within 21 Å, the anions apart, and each hydrogen on an anion near its face. That potential, with D3's dispersion, laid the sheet on the film and set the stack's height. Then r²SCAN+rVV10 relaxed its atoms for up to about eight steps at Γ, and r²SCAN at one other k-point lined up the sheet and the film's middle by the potentials at their atoms. The insulator's edges are medians over 6 cells of the glass alone, which PET-MAD quenched and r²SCAN relaxed. They are from PBE0 with 1/ε∞ of exact exchange, in one snapshot of PET-MAD's zero-point and 300 K vibrations. The sheet is cut from the 2H crystal, as r²SCAN+rVV10 relaxes that. Its edges are the free sheet's in HSE06, each moved as spin–orbit coupling moves r²SCAN's. The code is our DFT code, but for the crystal, the spin–orbit shifts and the glass's ε∞, which are VASP's. VASP is version 6.6.1, in our patched build r9 for the channel, and its unpatched build for the permittivity. Stacks and cells of the glass are tested by their structures, with limits of our own, and those that fail are left out of the means. A stack fails if its film flew apart in the melt, if its film is polarised, if it holds a molecule of N₂, or if it partly crystallised. A cell of the glass fails for either of the last two reasons, and also counts as partly crystallised if neighbouring cations' bond-order vectors q₆ overlap by over 0.5 on average. One with a bond between two anions is also run in r²SCAN on 2×2×2 k-points, and fails unless it has a gap of at least 0.5 eV there. Any that fail several tests are counted under only one. The method's own check against measurements was made without these tests. A film counts as polarised if its ions' formal charges, such as −2 for O, add up to a dipole of over 15 e Å, or if its potential varies by over 1 eV with depth. That potential is r²SCAN's at the atoms, less the bulk glass's, averaged over each of six layers 3 Å deep, and without the part that the two surfaces share in the median of this design's films.", "check_against_measurements": {"summary": "This method failed its check, against 20 barriers for holes by photoemission on MoS₂ and WS₂ of one or more layers. A change of insulator was 1.31 eV off (root mean square), where 0.5 was allowed and predicting no change gives 1.28. The values were 1.0 eV off, and the worst, one each of TiO₂ and ZnO, 2.5 eV. Three changes of channel on silica were 0.95 eV off, against 0.57. Six conduction edges by internal photoemission were from 0.4 eV too low to 1.4 eV too high. These figures are from before hydrogen was tethered to the anions in the melt. The channel's gap, which the barrier for electrons subtracts, is unchecked, as are the density, the permittivity and the bonds.", "properties": {}}, "caveats": ["A stack has a gap if r²SCAN gives it over 0.3 eV at its one k-point. The others are averaged in, and the mean is unsound if they are the majority.", "By our own rule, a cell is partly crystallised if its cations' strongest Bragg peak is over half a perfect crystal's. Glassy ones have 0.15 to 0.4 of it, and some lie between.", "The hybrid's gaps of these glasses can miss those of real films by about 2 eV either way. Silica's is 9.9 eV against a measured 8.9 (Afanas'ev and Stesmans, 2000).", "The quick quench leaves defects in some films, such as molecules of water, or silicon with under four anions."], "caution": "Some of these results are doubtful; see the notes after them.", "against_photoemission": "This very pair wasn't compared. In the check's SiO₂ on monolayer MoS₂, the insulator's conduction edge over the channel's valence edge is 1.41 eV above one group's measured value. In the check's SiO₂ on multilayer MoS₂, the insulator's conduction edge over the channel's valence edge is 0.97 eV above one group's measured value. Nitrogen moves the valence edge, and this design may miss by another amount.", "this_stack": {"electron_barrier_ev": 2.622, "hole_barrier_ev": 2.686, "r2scan_gap_at_one_k_point_ev": 1.979}, "mean_of_all_stacks": {"electron_barrier_ev": 3.053, "hole_barrier_ev": 2.253, "percent_with_a_gap": 100.0}, "stacks_in_the_mean": "6 of 16", "partly_crystallised": false, "strongest_bragg_peak_of_the_cations": 0.158, "closest_pair_across_without_hydrogen": {"atoms": "S–O", "angstrom": 2.85}, "hydrogens_on_no_anion": 0, "oxygens_with_two_or_more_hydrogens": 0, "silicons_with_under_four_anions": 0, "quench_ps": 15.0, "structure_from_learned_potential": {"lattice_angstrom": [[11.0, 0.0, 0.0], [-5.5, 9.526, 0.0], [0.0, 0.0, 26.991]], "sites_fractional": [["Mo", 0.1523, 0.6501, 0.0662], ["S", 0.8189, 0.318, 0.0061], ["S", 0.8198, 0.3166, 0.1209], ["Mo", 0.3191, 0.9843, 0.066], ["S", 0.9883, 0.6518, 0.0075], ["S", 0.9848, 0.6509, 0.1228], ["Mo", 0.1548, 0.1526, 0.064], ["S", 0.8206, 0.8174, 0.0069], ["S", 0.8208, 0.8189, 0.1215], ["Mo", 0.3202, 0.4848, 0.065], ["S", 0.9884, 0.152, 0.0057], ["S", 0.9889, 0.1551, 0.1203], ["Mo", 0.4867, 0.8174, 0.0658], ["S", 0.1559, 0.4879, 0.007], ["S", 0.152, 0.4827, 0.1226], ["Mo", 0.4865, 0.3191, 0.0652], ["S", 0.1546, 0.9845, 0.0073], ["S", 0.1521, 0.9861, 0.1227], ["Mo", 0.6535, 0.6512, 0.0647], ["S", 0.3216, 0.3198, 0.0071], ["S", 0.3196, 0.3185, 0.1225], ["Mo", 0.8215, 0.9856, 0.0638], ["S", 0.4867, 0.652, 0.0076], ["S", 0.4871, 0.6508, 0.1228], ["Mo", 0.6532, 0.1513, 0.0641], ["S", 0.3179, 0.8157, 0.0099], ["S", 0.3199, 0.8179, 0.124], ["Mo", 0.8195, 0.4844, 0.0645], ["S", 0.4844, 0.1506, 0.0082], ["S", 0.4885, 0.1531, 0.1226], ["Mo", 0.9873, 0.8182, 0.0647], ["S", 0.6525, 0.4847, 0.0071], ["S", 0.654, 0.4853, 0.1225], ["Mo", 0.9874, 0.3191, 0.0632], ["S", 0.6517, 0.9833, 0.007], ["S", 0.656, 0.987, 0.1219], ["O", 0.4039, 0.7039, 0.8567], ["O", 0.2684, 0.3981, 0.4578], ["Be", 0.1226, 0.6239, 0.8207], ["O", 0.799, 0.6634, 0.7843], ["Si", 0.3644, 0.6987, 0.6417], ["O", 0.418, 0.7944, 0.3239], ["O", 0.0123, 0.9032, 0.3335], ["O", 0.6302, 0.4083, 0.8227], ["Be", 0.2782, 0.4922, 0.5134], ["O", 0.8916, 0.0832, 0.4788], ["O", 0.6069, 0.3151, 0.4953], ["Be", 0.9176, 0.3362, 0.2537], ["O", 0.0244, 0.2086, 0.5614], ["O", 0.4775, 0.1349, 0.6645], ["Si", 0.4066, 0.5578, 0.4406], ["O", 0.1699, 0.7801, 0.3296], ["O", 0.9972, 0.3228, 0.8379], ["O", 0.002, 0.9351, 0.702], ["N", 0.7369, 0.2381, 0.7969], ["Si", 0.7419, 0.6343, 0.2872], ["Si", 0.8429, 0.3788, 0.6204], ["Si", 0.3511, 0.3404, 0.7697], ["Be", 0.3397, 0.7105, 0.5214], ["Si", 0.0195, 0.2113, 0.6282], ["O", 0.2604, 0.9829, 0.7193], ["Be", 0.733, 0.4057, 0.6856], ["Be", 0.1822, 0.7086, 0.7279], ["Si", 0.2027, 0.0953, 0.834], ["N", 0.2954, 0.0787, 0.3374], ["O", 0.7203, 0.4656, 0.4043], ["O", 0.67, 0.9, 0.5653], ["Si", 0.6464, 0.0667, 0.3964], ["Be", 0.997, 0.1296, 0.2577], ["O", 0.5309, 0.5293, 0.4259], ["O", 0.0808, 0.3362, 0.346], ["Si", 0.9849, 0.0784, 0.5224], ["Si", 0.9118, 0.0098, 0.6893], ["N", 0.6462, 0.9771, 0.2528], ["Be", 0.5204, 0.2134, 0.4572], ["N", 0.0036, 0.3734, 0.6339], ["Be", 0.7776, 0.9238, 0.254], ["O", 0.4182, 0.6273, 0.4945], ["O", 0.3006, 0.3951, 0.2831], ["Be", 0.518, 0.3709, 0.287], ["O", 0.5095, 0.8069, 0.6698], ["O", 0.0493, 0.7415, 0.7404], ["Be", 0.2847, 0.9354, 0.3249], ["Si", 0.4007, 0.9992, 0.8701], ["Si", 0.1616, 0.4032, 0.2923], ["O", 0.1822, 0.5667, 0.5169], ["Be", 0.1443, 0.0449, 0.3164], ["O", 0.1816, 0.5571, 0.2895], ["O", 0.8371, 0.2662, 0.3048], ["O", 0.4112, 0.2436, 0.2567], ["O", 0.747, 0.7291, 0.6107], ["N", 0.7889, 0.5001, 0.6373], ["N", 0.5204, 0.1802, 0.8851], ["O", 0.8957, 0.0278, 0.2151], ["O", 0.6913, 0.4325, 0.7366], ["O", 0.6514, 0.4801, 0.2648], ["O", 0.6201, 0.0504, 0.3353], ["Be", 0.4953, 0.2888, 0.8457], ["O", 0.8971, 0.6505, 0.3014], ["Si", 0.8847, 0.53, 0.4176], ["O", 0.1032, 0.9818, 0.7917], ["Be", 0.3166, 0.7382, 0.892], ["Si", 0.4053, 0.777, 0.8047], ["O", 0.8494, 0.9317, 0.3953], ["O", 0.7615, 0.9142, 0.717], ["O", 0.5274, 0.7841, 0.7677], ["O", 0.1318, 0.1233, 0.2721], ["O", 0.4422, 0.8708, 0.5067], ["Be", 0.2468, 0.6916, 0.3149], ["O", 0.676, 0.6331, 0.3435], ["Be", 0.0407, 0.5309, 0.5019], ["Si", 0.9244, 0.3091, 0.3578], ["N", 0.7608, 0.2706, 0.6715], ["O", 0.4969, 0.3564, 0.349], ["Si", 0.9142, 0.082, 0.4194], ["O", 0.9809, 0.3672, 0.7427], ["Si", 0.0085, 0.7524, 0.3415], ["O", 0.9545, 0.5277, 0.8055], ["N", 0.4737, 0.9628, 0.8183], ["O", 0.8114, 0.3523, 0.5609], ["Si", 0.6536, 0.5226, 0.7782], ["O", 0.2066, 0.2579, 0.6198], ["O", 0.919, 0.9242, 0.5446], ["Be", 0.8907, 0.9408, 0.342], ["Si", 0.6005, 0.8724, 0.7191], ["N", 0.2008, 0.3421, 0.7779], ["Be", 0.7611, 0.0971, 0.2982], ["Si", 0.7542, 0.424, 0.5187], ["O", 0.8793, 0.4138, 0.2193], ["O", 0.2545, 0.4249, 0.8776], ["Si", 0.3933, 0.1389, 0.7116], ["Be", 0.6126, 0.1398, 0.6785], ["O", 0.521, 0.4707, 0.6165], ["O", 0.6026, 0.025, 0.7253], ["Be", 0.1912, 0.2585, 0.5592], ["Be", 0.0818, 0.3017, 0.7387], ["Si", 0.0999, 0.9102, 0.7394], ["O", 0.0889, 0.159, 0.4146], ["O", 0.8638, 0.031, 0.3033], ["Si", 0.7955, 0.8851, 0.5881], ["N", 0.8307, 0.1672, 0.3965], ["Be", 0.4981, 0.9467, 0.4583], ["O", 0.1056, 0.1554, 0.8577], ["Be", 0.381, 0.1158, 0.2848], ["N", 0.3549, 0.2411, 0.8177], ["O", 0.9429, 0.4508, 0.3821], ["O", 0.5691, 0.8953, 0.4125], ["Si", 0.3553, 0.4264, 0.6131], ["Be", 0.9132, 0.2905, 0.6909], ["Si", 0.2246, 0.2313, 0.4504], ["O", 0.3121, 0.4105, 0.5529], ["O", 0.5095, 0.174, 0.7585], ["Si", 0.607, 0.4998, 0.3802], ["O", 0.0388, 0.2975, 0.2516], ["Be", 0.6527, 0.3183, 0.7788], ["N", 0.8916, 0.0244, 0.6279], ["O", 0.1537, 0.6456, 0.8783], ["N", 0.0015, 0.1895, 0.6948], ["O", 0.395, 0.9798, 0.2774], ["O", 0.3565, 0.2157, 0.432], ["N", 0.5413, 0.0973, 0.4318], ["Be", 0.9236, 0.6385, 0.7755], ["Be", 0.1528, 0.5054, 0.652], ["O", 0.3676, 0.6283, 0.397], ["O", 0.7262, 0.5409, 0.5463], ["N", 0.3092, 0.5257, 0.6449], ["Si", 0.9104, 0.3578, 0.7973], ["O", 0.1594, 0.1551, 0.5064], ["Be", 0.2774, 0.2554, 0.2647], ["Be", 0.4644, 0.7732, 0.3784], ["N", 0.7425, 0.762, 0.2538], ["N", 0.2435, 0.701, 0.7804], ["Be", 0.5244, 0.8668, 0.5543], ["O", 0.971, 0.693, 0.3978], ["O", 0.3542, 0.2619, 0.717], ["N", 0.9006, 0.5049, 0.4791], ["O", 0.498, 0.4976, 0.7676], ["O", 0.3884, 0.7525, 0.5842], ["O", 0.2159, 0.6734, 0.6714], ["Si", 0.6972, 0.5606, 0.604], ["O", 0.3779, 0.8875, 0.9113], ["Si", 0.1431, 0.314, 0.8385], ["Si", 0.514, 0.9404, 0.2923], ["O", 0.2539, 0.0035, 0.8667], ["Si", 0.59, 0.0899, 0.7804], ["Be", 0.3824, 0.2087, 0.373], ["H", 0.707, 0.7233, 0.2194], ["H", 0.634, 0.9952, 0.2168], ["H", 0.9345, 0.9829, 0.1954], ["H", 0.807, 0.433, 0.23], ["H", 0.6231, 0.2054, 0.8835], ["H", 0.0813, 0.6308, 0.9014], ["H", 0.5032, 0.1951, 0.9214], ["H", 0.3136, 0.5227, 0.8667]]}, "structure_after_r2scan": {"lattice_angstrom": [[11.0, 0.0, 0.0], [-5.5, 9.526, 0.0], [0.0, 0.0, 26.991]], "sites_fractional": [["Mo", 0.07, 0.6026, 0.0615], ["S", 0.7369, 0.271, 0.0018], ["S", 0.7373, 0.2698, 0.1174], ["Mo", 0.2369, 0.9365, 0.0609], ["S", 0.9051, 0.6037, 0.0028], ["S", 0.9028, 0.6031, 0.1187], ["Mo", 0.0713, 0.1045, 0.0597], ["S", 0.7383, 0.7705, 0.0022], ["S", 0.7378, 0.7713, 0.1179], ["Mo", 0.2377, 0.4374, 0.06], ["S", 0.905, 0.1044, 0.0013], ["S", 0.9046, 0.1069, 0.1163], ["Mo", 0.4046, 0.7704, 0.0607], ["S", 0.0721, 0.4391, 0.0021], ["S", 0.0705, 0.4352, 0.1183], ["Mo", 0.4042, 0.2709, 0.0606], ["S", 0.0713, 0.9366, 0.0024], ["S", 0.0702, 0.9379, 0.1183], ["Mo", 0.571, 0.6041, 0.0601], ["S", 0.2386, 0.2712, 0.0021], ["S", 0.237, 0.2706, 0.1182], ["Mo", 0.7385, 0.938, 0.0598], ["S", 0.4043, 0.6047, 0.0022], ["S", 0.4045, 0.6034, 0.1181], ["Mo", 0.5709, 0.1037, 0.0598], ["S", 0.2352, 0.7679, 0.004], ["S", 0.2378, 0.7701, 0.119], ["Mo", 0.7371, 0.4371, 0.0603], ["S", 0.4023, 0.1031, 0.0032], ["S", 0.4049, 0.104, 0.1183], ["Mo", 0.9044, 0.7704, 0.0603], ["S", 0.5705, 0.4369, 0.0023], ["S", 0.5711, 0.4378, 0.1184], ["Mo", 0.9044, 0.2716, 0.0592], ["S", 0.5713, 0.9366, 0.0025], ["S", 0.5725, 0.9382, 0.118], ["O", 0.4168, 0.7185, 0.8593], ["O", 0.2861, 0.4079, 0.4585], ["Be", 0.1391, 0.6367, 0.8209], ["O", 0.8155, 0.6771, 0.7842], ["Si", 0.384, 0.7119, 0.6433], ["O", 0.439, 0.8027, 0.3242], ["O", 0.0341, 0.9113, 0.3354], ["O", 0.6471, 0.4218, 0.8234], ["Be", 0.2965, 0.5033, 0.5146], ["O", 0.9119, 0.0948, 0.4795], ["O", 0.6257, 0.3227, 0.497], ["Be", 0.9369, 0.3388, 0.2525], ["O", 0.0436, 0.2194, 0.5627], ["O", 0.4964, 0.1506, 0.6661], ["Si", 0.4245, 0.5676, 0.4416], ["O", 0.1925, 0.7893, 0.3309], ["O", 0.016, 0.3402, 0.8389], ["O", 0.0189, 0.9462, 0.7027], ["N", 0.7534, 0.2511, 0.7987], ["Si", 0.7648, 0.6422, 0.2886], ["Si", 0.8608, 0.3899, 0.6214], ["Si", 0.368, 0.3542, 0.7708], ["Be", 0.3596, 0.7225, 0.5228], ["Si", 0.0376, 0.2227, 0.6295], ["O", 0.2786, 0.9965, 0.7204], ["Be", 0.7481, 0.4154, 0.6863], ["Be", 0.2, 0.7216, 0.7286], ["Si", 0.2192, 0.11, 0.8352], ["N", 0.3192, 0.0865, 0.3389], ["O", 0.7404, 0.4773, 0.4058], ["O", 0.6898, 0.912, 0.5655], ["Si", 0.6654, 0.0754, 0.3966], ["Be", 0.0219, 0.1378, 0.2592], ["O", 0.5495, 0.5399, 0.4267], ["O", 0.1021, 0.3473, 0.3471], ["Si", 0.0045, 0.0899, 0.5233], ["Si", 0.929, 0.0218, 0.6906], ["N", 0.6695, 0.9852, 0.2529], ["Be", 0.5406, 0.2227, 0.4583], ["N", 0.0215, 0.3847, 0.6347], ["Be", 0.8027, 0.9324, 0.2545], ["O", 0.4364, 0.6376, 0.4954], ["O", 0.3227, 0.4064, 0.2853], ["Be", 0.5403, 0.38, 0.2886], ["O", 0.5287, 0.8199, 0.6718], ["O", 0.0676, 0.7554, 0.7415], ["Be", 0.3097, 0.9441, 0.3268], ["Si", 0.4146, 0.0129, 0.8724], ["Si", 0.1825, 0.4133, 0.2932], ["O", 0.2015, 0.5778, 0.5189], ["Be", 0.1674, 0.0531, 0.319], ["O", 0.1995, 0.566, 0.2894], ["O", 0.8591, 0.2755, 0.3049], ["O", 0.4329, 0.2534, 0.2585], ["O", 0.7654, 0.7404, 0.6114], ["N", 0.8062, 0.51, 0.638], ["N", 0.5348, 0.1945, 0.8871], ["O", 0.9248, 0.0353, 0.2163], ["O", 0.7077, 0.4442, 0.7372], ["O", 0.6739, 0.4881, 0.2664], ["O", 0.6414, 0.0578, 0.3353], ["Be", 0.5122, 0.3034, 0.8472], ["O", 0.9186, 0.6564, 0.304], ["Si", 0.9046, 0.5395, 0.4188], ["O", 0.1206, 0.9962, 0.7925], ["Be", 0.3276, 0.7513, 0.8943], ["Si", 0.4206, 0.7904, 0.8067], ["O", 0.8691, 0.9404, 0.3963], ["O", 0.7791, 0.9269, 0.7188], ["O", 0.5465, 0.7998, 0.7707], ["O", 0.156, 0.1336, 0.2753], ["O", 0.4612, 0.8821, 0.5073], ["Be", 0.2677, 0.7009, 0.315], ["O", 0.6972, 0.6433, 0.3444], ["Be", 0.0583, 0.5391, 0.5042], ["Si", 0.9448, 0.3188, 0.3583], ["N", 0.7788, 0.2816, 0.6722], ["O", 0.5179, 0.3663, 0.3503], ["Si", 0.934, 0.0913, 0.4201], ["O", 0.9964, 0.3791, 0.7437], ["Si", 0.0312, 0.7611, 0.3432], ["O", 0.9708, 0.5419, 0.8056], ["N", 0.4877, 0.9762, 0.8206], ["O", 0.8309, 0.3634, 0.5618], ["Si", 0.6706, 0.5356, 0.7788], ["O", 0.226, 0.2702, 0.6211], ["O", 0.9391, 0.9362, 0.5458], ["Be", 0.9111, 0.9481, 0.343], ["Si", 0.6181, 0.8857, 0.7216], ["N", 0.2181, 0.3569, 0.779], ["Be", 0.7845, 0.1056, 0.2992], ["Si", 0.773, 0.4345, 0.5197], ["O", 0.8864, 0.3966, 0.2141], ["O", 0.2716, 0.4384, 0.8793], ["Si", 0.4112, 0.1533, 0.7132], ["Be", 0.6295, 0.1516, 0.6802], ["O", 0.5396, 0.4817, 0.6172], ["O", 0.6187, 0.0378, 0.7273], ["Be", 0.2101, 0.2698, 0.5609], ["Be", 0.0979, 0.3143, 0.7401], ["Si", 0.118, 0.9241, 0.7404], ["O", 0.1087, 0.1681, 0.415], ["O", 0.886, 0.0394, 0.3044], ["Si", 0.8147, 0.8969, 0.589], ["N", 0.8503, 0.1758, 0.3965], ["Be", 0.5171, 0.9575, 0.4588], ["O", 0.1215, 0.1699, 0.8584], ["Be", 0.4031, 0.1246, 0.286], ["N", 0.3718, 0.2546, 0.8186], ["O", 0.9612, 0.4595, 0.3829], ["O", 0.5878, 0.9044, 0.4131], ["Si", 0.374, 0.4388, 0.6143], ["Be", 0.9307, 0.3018, 0.692], ["Si", 0.2437, 0.2413, 0.4512], ["O", 0.3307, 0.422, 0.5539], ["O", 0.5262, 0.1872, 0.7601], ["Si", 0.6269, 0.5104, 0.3813], ["O", 0.0614, 0.3048, 0.2527], ["Be", 0.6697, 0.3316, 0.7799], ["N", 0.9091, 0.0356, 0.6291], ["O", 0.1663, 0.6597, 0.8786], ["N", 0.019, 0.2015, 0.6959], ["O", 0.4168, 0.9885, 0.278], ["O", 0.3763, 0.2268, 0.4331], ["N", 0.5598, 0.1071, 0.4312], ["Be", 0.9405, 0.653, 0.7762], ["Be", 0.1707, 0.5186, 0.6517], ["O", 0.3846, 0.6378, 0.398], ["O", 0.745, 0.5518, 0.5469], ["N", 0.3277, 0.5389, 0.6456], ["Si", 0.9265, 0.3718, 0.7983], ["O", 0.1788, 0.1664, 0.5073], ["Be", 0.3003, 0.2663, 0.2672], ["Be", 0.4845, 0.7816, 0.3788], ["N", 0.7696, 0.7715, 0.2548], ["N", 0.261, 0.7124, 0.7808], ["Be", 0.544, 0.8794, 0.555], ["O", 0.9946, 0.7033, 0.3998], ["O", 0.3707, 0.2754, 0.7181], ["N", 0.9186, 0.514, 0.4802], ["O", 0.5151, 0.5112, 0.7681], ["O", 0.4086, 0.7664, 0.5856], ["O", 0.235, 0.6876, 0.672], ["Si", 0.7159, 0.572, 0.6046], ["O", 0.3888, 0.9005, 0.9138], ["Si", 0.1607, 0.3294, 0.8396], ["Si", 0.5359, 0.9483, 0.2919], ["O", 0.2683, 0.0185, 0.8689], ["Si", 0.6057, 0.1025, 0.7826], ["Be", 0.4044, 0.2176, 0.3744], ["H", 0.7367, 0.7331, 0.22], ["H", 0.6576, 0.0038, 0.2169], ["H", 0.9645, 0.9892, 0.1975], ["H", 0.8161, 0.4195, 0.2241], ["H", 0.6374, 0.2197, 0.8872], ["H", 0.0903, 0.6453, 0.9], ["H", 0.5117, 0.2091, 0.9226], ["H", 0.3285, 0.5372, 0.869]]}, "definitions": "The barrier for holes is the channel's valence edge less the insulator's, and that for electrons is the insulator's conduction edge less the channel's. By our own rule, the glass's valence edge passes over one filled level for every 20 anions, which in oxides usually puts it 0.2 to 0.7 eV under the highest, and with nitrogen can put it further. Its conduction edge passes over up to as many empty levels that are spread over fewer than ten atoms.", "notes_on_the_results": {"caveats": ["The barriers rest on the dipoles of the film's faces, which the potential and the assumed amount of hydrogen set, and the standard errors leave that out. The potential feels no long-range field, and nothing keeps a film unpolarised. So a stack's barriers are for the film's middle, between faces whose own can differ by up to 1 eV in the stacks that count. An insulator that is grown on a sheet may meet it quite differently, and its screening of the sheet's gap isn't included."]}, "run_times": ["r²SCAN and HSE06 on the channel in our DFT code, 2 runs (3 to 12 atoms): 8 to 30 s each on 16 vCPUs (AMD EPYC, Intel Xeon).", "melt, quench and vibrations of the glass with PET-MAD, 6 runs (132 atoms): 3,693 to 4,147 s each on 4 vCPUs (AMD EPYC).", "r²SCAN relaxation of the glass in our DFT code, 6 runs (132 atoms): 195 to 330 s each on 16 vCPUs (AMD EPYC, Intel Xeon).", "levels of the glass in our DFT code, once with HSE06 and twice with dielectric-dependent PBE0, 6 runs (132 atoms): 140 to 276 s each on 16 vCPUs (AMD EPYC, Intel Xeon).", "melt and quench of the film with PET-MAD, 16 runs (158 atoms): 1,900 to 3,773 s each on 4 vCPUs (AMD EPYC, Intel Xeon).", "relaxation of the sheet on the film with PET-MAD and D3, 16 runs (194 atoms): 597 to 996 s each on 4 vCPUs (AMD EPYC).", "r²SCAN+rVV10 relaxation of the stack in our DFT code, 16 runs (194 atoms): 61 to 322 s each on 16 vCPUs (AMD EPYC, Intel Xeon)."]}